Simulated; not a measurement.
{"formula": "AuRuF6", "space_group": "R-3", "property": "magnetic ground state among collinear orders", "method": {"name": "r²SCAN", "program": "dft", "known_error": "On insulators without a U in our tests, it told rightly whether a magnet has a net moment or is an antiferromagnet in 124 of 135, missed measured ordered moments by 0.4 μB on average, and gave an order to 9 of 22 that really have none. Its competing phases and elements may have used any of our builds. Put on one zero, their energies agreed within 0.13 meV per atom in nine of ten, but about one magnetic run in fifty ended in another state."}, "notes": ["The moments are spins alone, and a site's is that within a sphere whose radius is about 0.4 of its atom's shortest bond. That holds only a third to three quarters of a 4d or 5d ion's spin.", "The values with spin–orbit coupling rest on a further run, with no atom moved and the spins started along c. All the others leave it out.", "The ground state's two gaps alone don't show whether spin–orbit coupling has inverted the bands.", "With spin–orbit coupling a gap in r²SCAN is usually too narrow, unless the bands are inverted, so it needn't be nearer the real one than the gap without.", "The magnetic orders were compared without spin–orbit coupling, which is strong on Ru, and can change which is lowest."], "caution": "Some of these results are doubtful; see the notes after them.", "values": {"magnetic_order": "ferromagnetic", "kind_of_order_is_decided_in_this_method": false, "net_moment_μB_per_formula_unit": 3.0, "magnetisation_T": 0.3, "site_moments_μB": {"Au": 0.23, "Ru": 1.5, "F": 0.11}, "with_spin_orbit": {"sizes_of_spin_moments_μB": {"Au": 0.24, "Ru": 1.47}, "net_spin_moment_μB_per_formula_unit": 2.95}, "without_it_on_the_same_k_points": {"sizes_of_spin_moments_μB": {"Au": 0.23, "Ru": 1.5}, "net_spin_moment_μB_per_formula_unit": 3.0}, "list_of_orders": [{"order": "parallel spins", "energy_meV_per_magnetic_atom": 0}, {"order": "spins opposed in 2/3 of the Ru–Ru pairs at 5.18 Å and 1/3 at 5.83 Å", "energy_meV_per_magnetic_atom": 0.1}, {"order": "spins opposed in none of the Ru–Ru pairs at 5.18 Å and all at 5.83 Å", "energy_meV_per_magnetic_atom": 0.3}, {"order": "spins opposed in 2/3 of the Ru–Ru pairs at 5.18 Å and 2/3 at 5.83 Å", "energy_meV_per_magnetic_atom": 0.4}]}, "structure": {"cell": {"a": 5.177, "c": 15.003}, "sites": [["Au", "3a", 0, 0, 0], ["Ru", "3b", 0, 0, 0.5], ["F", "18f", 0.0241, 0.3075, 0.4265]], "relaxed_in": "r²SCAN", "starting_structure": "a calculated one from the Alexandria database"}, "ground_state": {"method": "r²SCAN", "program": "dft", "energy_above_hull_meV_per_atom": 46}, "notes_on_the_results": {"notes": ["By their coarse meshes of k-points, the list's energies can be several meV off.", "The lowest orders that were compared lie within 1 meV per magnetic atom of each other, so in this method the crystal would order only below about 10 K, if at all, unless other pairs of spins couple more strongly.", "In a separate calculation of its elastic constants at 0 K, a strain lowered the structure's energy, so it came out mechanically unstable. These values are for it undistorted.", "The magnetic order is undecided, since the lowest states are too close to rank with confidence. One of them has opposed spins and no net moment, and the values are for another.", "This is the lowest state found from five collinear starts. The list's distances and energies, per Ru, are from rougher runs with fewer k-points, on the structure relaxed from parallel spins. With the full k-points, and relaxed only where that promised a gain, the best other state lies 0.1 meV per Ru higher. The gap depends on the order: in r²SCAN and on the same k-points, another state, with opposed spins and no net moment, has a gap that is 0.19 eV wider. The list leaves out the state without moments, which lies at +1063.", "Without a U, the gap in r²SCAN of a compound with moments on an open d shell can be several times too narrow."]}}